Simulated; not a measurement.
{"material": "amorphous SiO₂/largely crystalline HfO₂ with an oxide layer of Bi, at 3.6×10¹⁴ cations/cm²", "family": "thinner and thicker dipole layers between amorphous silica and largely crystalline hafnia", "design": {"dopant": "Bi", "codopant": null, "share": 50, "cations": 4}, "added_cations_1e14_per_cm2": {"Bi": 3.63}, "method": "Learned potentials made this structure. NEP89 quenched the two films, and PET-MAD relaxed them, and then, with every mass set to 25 u, melted the middle of the stack at 5000 K, held it at 3200 K for 4.5 ps, cooled it to 1400 K in 9 ps and then to 100 K, and relaxed it. r²SCAN at 500 eV (PAW, Γ point, dipole correction) then relaxed it for up to 12 steps, towards 0.12 eV/Å. Atoms tagged 0 stayed where the potentials put them, and those tagged 2 moved as one body. The undoped stacks' and crystalline oxides' values were calculated beforehand in the DFT code, with the same PAW files. A threshold shift is the vacuum step of a blank, which is the same stack with a layer of HfO₂, less this stack's. The blank's layer has as many cations as this one. What HSE06 adds to the blank is taken from a blank with eight. No cell was tested for whether bonds still join the silica to the hafnia.", "check_against_measurements": "At this dose the method failed its check. With La, Al and Y, mean shifts from the blank were 0.165 V off, where predicting no shift gives 0.166, though the three came out in the measured order. From the stack with no layer, which wasn't the check's zero, they were 0.05 V off. The measured values were interpolated or scaled from other doses, and the other elements and quantities are unchecked at this one. No measured shift was compared for Bi.", "limits": "There is no silicon channel, gate metal or fixed charge, and the layer was put at the interface by hand. The potentials have no explicit long-range electrostatics. PET-MAD's energies favour large dipoles more than r²SCAN's do, so it probably exaggerates differences between layers. The slab's free faces can set its gap. The melt's height is fixed by an assumed volume for each oxide, which the added thickness mostly repeats.", "note": "This is one small glass. Its step scatters from glass to glass by 0.6 to 1.2 V, depending on the layer, so only the mean of many is a prediction. A state's shares are as the DFT code divides it among the atoms, and another division would give other shares.", "zero_of_the_shifts": "The blank only adds HfO₂ to HfO₂, which should shift nothing, yet its vacuum step lies 0.21 ± 0.05 V from that of the stack with no layer, for an unknown cause. So the zero of these shifts is unsure by about that much, and those from the blank were mostly more negative than the measured ones.", "threshold_shift_of_all_cells_V": {"mean": -0.483, "standard_error": 0.069, "cells": 128, "mean_from_the_stack_with_no_layer": -0.269}, "r2SCAN": {"vacuum_step_hafnia_less_silica_eV": -0.617, "slab_gap_eV": 3.802, "highest_filled_state_shares": {"O": 0.94, "Si": 0.0, "Hf": 0.03, "Bi": 0.03}, "lowest_empty_state_shares": {"O": 0.47, "Si": 0.02, "Hf": 0.07, "Bi": 0.44}, "threshold_shift_V": -1.464, "largest_force_left_eV_per_angstrom": 0.058, "dopants": {"Bi": {"effective_coordination_number": 3.9, "oxygen_bond_angstrom": 2.206, "share_of_its_oxygens_on_Si": 0.29, "share_of_its_oxygens_on_Hf": 0.79}}, "Si_O_Si_bridges": 45, "oxygens_on_one_Si": 6, "O_O_bonds": 0}, "structure_from_the_learned_potentials": {"cell_angstrom": [10.5, 10.5, 28.0], "elements": "O O O O O Si O Si O O O O Si O Si O Si O Si O O O O Si O Si Si Si O Si O O O Si O Si Si O Si Si O O Si O O Si O Si O O O O O O O Si Si O O O O Si O O O O O O Si O O Si O Hf O O O O Hf Hf O O Hf O O Hf O O Hf O Hf O O O O O Hf O Hf O O O O O O O Hf O O O Hf Hf Hf O O Hf O Hf Hf O O O Hf Hf Hf O O O O O O Hf Hf Hf O O Hf O O O O O O Hf Bi O O Bi O Bi O O O Bi", "tags": "0001011101010110011000000001011011100000001011011100110001011111101111011222212112112211212122221211222212212112211212122211112221121112111112121111111111", "positions_angstrom": [[1.98, 3.914, 7.886], [7.871, 2.614, 8.004], [5.545, 5.747, 6.508], [5.126, 8.271, 10.491], [4.013, 0.08, 5.928], [2.419, 2.364, 11.336], [5.667, 4.836, 10.675], [0.524, 4.717, 11.674], [9.98, 6.447, 5.126], [9.041, 2.136, 13.4], [4.756, 4.007, 8.275], [7.878, 9.581, 16.935], [0.583, 4.335, 8.615], [7.214, 9.566, 9.855], [3.979, 8.854, 11.509], [0.914, 9.46, 8.865], [7.845, 2.907, 6.389], [1.288, 3.323, 11.96], [2.079, 10.462, 9.485], [8.814, 4.104, 5.868], [8.344, 1.584, 5.553], [6.611, 7.559, 8.185], [1.002, 4.284, 5.472], [5.262, 9.753, 6.544], [1.362, 9.98, 6.352], [8.335, 0.04, 6.076], [10.143, 5.045, 5.966], [8.437, 0.646, 13.118], [5.351, 8.254, 5.92], [6.8, 3.706, 11.12], [8.357, 10.401, 14.53], [2.798, 0.661, 8.179], [9.634, 4.583, 12.489], [7.994, 0.071, 10.85], [3.305, 1.777, 12.545], [9.176, 7.733, 5.764], [5.084, 4.227, 6.706], [10.095, 8.07, 7.061], [2.203, 3.553, 6.298], [0.196, 9.522, 7.417], [6.27, 3.27, 6.138], [4.989, 9.603, 8.131], [3.806, 0.635, 13.591], [9.394, 0.018, 7.331], [8.776, 1.133, 9.94], [4.81, 3.668, 9.844], [2.123, 1.965, 5.993], [2.418, 6.509, 13.18], [9.142, 10.108, 11.98], [5.886, 2.518, 10.379], [6.756, 10.362, 6.415], [8.835, 9.25, 5.147], [3.315, 7.66, 12.415], [4.529, 9.941, 12.616], [10.26, 2.956, 8.788], [2.582, 0.539, 6.58], [6.294, 7.138, 6.638], [2.926, 9.508, 10.472], [7.734, 7.048, 5.957], [3.592, 7.454, 17.359], [8.228, 3.696, 10.345], [8.628, 3.724, 13.439], [7.129, 3.818, 12.708], [1.218, 6.062, 12.224], [1.684, 1.217, 10.446], [10.331, 5.324, 7.569], [3.343, 3.304, 10.379], [0.568, 5.007, 10.073], [8.79, 2.587, 9.295], [2.582, 10.317, 14.292], [3.7, 4.014, 5.89], [5.971, 8.737, 9.171], [6.638, 4.583, 16.91], [1.816, 7.274, 21.346], [5.313, 0.591, 22.874], [0.065, 0.904, 21.048], [5.312, 3.398, 22.812], [1.818, 4.713, 18.943], [8.816, 2.024, 21.341], [5.123, 0.843, 16.846], [0.033, 2.228, 17.294], [1.813, 0.591, 22.869], [3.581, 3.519, 18.727], [3.48, 2.111, 17.196], [5.317, 8.651, 22.82], [5.317, 7.275, 21.351], [1.838, 10.03, 19.064], [3.234, 10.081, 16.983], [3.566, 9.939, 22.446], [1.757, 7.428, 19.224], [0.067, 9.941, 22.444], [7.136, 0.801, 12.079], [3.565, 0.905, 21.054], [8.816, 5.838, 22.871], [5.311, 5.837, 22.874], [7.07, 8.683, 20.869], [1.744, 0.956, 17.633], [0.065, 6.157, 21.052], [8.851, 0.877, 17.571], [5.384, 7.547, 19.19], [1.814, 5.837, 22.867], [3.565, 6.158, 21.051], [1.812, 3.398, 22.807], [7.065, 6.159, 21.059], [8.866, 10.11, 19.097], [3.559, 3.427, 20.857], [0.063, 4.687, 22.436], [5.397, 10.003, 18.48], [0.065, 8.678, 20.866], [3.535, 4.891, 16.958], [10.459, 3.709, 18.675], [3.562, 4.688, 22.438], [5.314, 2.023, 21.345], [8.743, 2.257, 19.162], [1.758, 7.115, 14.563], [7.067, 9.941, 22.45], [5.238, 4.756, 18.989], [1.814, 2.023, 21.338], [7.257, 8.675, 18.7], [1.819, 8.649, 22.815], [8.814, 3.399, 22.81], [0.06, 3.429, 20.853], [1.848, 6.166, 17.569], [5.344, 6.184, 17.548], [0.089, 8.836, 18.762], [0.09, 10.253, 17.105], [7.064, 3.432, 20.859], [7.066, 0.908, 21.06], [8.817, 8.65, 22.823], [8.555, 4.327, 14.924], [6.971, 1.784, 17.197], [7.064, 4.688, 22.443], [6.906, 3.412, 18.636], [3.671, 8.951, 18.768], [8.94, 7.576, 19.195], [8.82, 0.592, 22.871], [8.566, 5.515, 16.562], [1.825, 2.23, 19.205], [5.231, 6.431, 15.424], [9.117, 7.158, 15.413], [8.634, 4.648, 18.476], [3.574, 8.681, 20.864], [0.726, 7.822, 17.028], [8.817, 7.277, 21.351], [3.668, 8.623, 15.286], [4.722, 1.291, 14.767], [7.148, 7.119, 17.256], [4.659, 4.498, 14.955], [0.109, 5.156, 17.076], [7.256, 8.59, 15.149], [5.5, 9.59, 15.832], [3.303, 5.23, 13.568], [5.232, 2.243, 19.172], [0.171, 8.538, 15.144]]}, "structure_after_r2SCAN": {"cell_angstrom": [10.5, 10.5, 28.0], "elements": "O O O O O Si O Si O O O O Si O Si O Si O Si O O O O Si O Si Si Si O Si O O O Si O Si Si O Si Si O O Si O O Si O Si O O O O O O O Si Si O O O O Si O O O O O O Si O O Si O Hf O O O O Hf Hf O O Hf O O Hf O O Hf O Hf O O O O O Hf O Hf O O O O O O O Hf O O O Hf Hf Hf O O Hf O Hf Hf O O O Hf Hf Hf O O O O O O Hf Hf Hf O O Hf O O O O O O Hf Bi O O Bi O Bi O O O Bi", "tags": "0001011101010110011000000001011011100000001011011100110001011111101111011222212112112211212122221211222212212112211212122211112221121112111112121111111111", "positions_angstrom": [[1.98, 3.914, 7.886], [7.871, 2.614, 8.004], [5.545, 5.747, 6.508], [5.176, 8.201, 10.433], [4.013, 0.08, 5.928], [2.456, 2.321, 11.324], [5.679, 4.787, 10.67], [0.608, 4.705, 11.617], [9.98, 6.447, 5.126], [9.296, 2.054, 13.021], [4.756, 4.007, 8.275], [8.268, 9.21, 16.477], [0.583, 4.335, 8.615], [7.26, 9.529, 9.782], [3.992, 8.75, 11.402], [0.914, 9.46, 8.865], [7.845, 2.907, 6.389], [1.318, 3.289, 11.918], [2.093, 10.429, 9.475], [8.814, 4.104, 5.868], [8.344, 1.584, 5.553], [6.611, 7.559, 8.185], [1.002, 4.284, 5.472], [5.262, 9.753, 6.544], [1.362, 9.98, 6.352], [8.335, 0.04, 6.076], [10.143, 5.045, 5.966], [8.748, 0.528, 12.955], [5.351, 8.254, 5.92], [6.818, 3.661, 11.07], [8.88, 10.319, 14.375], [2.798, 0.661, 8.179], [9.645, 4.604, 12.26], [8.088, -0.025, 10.777], [3.374, 1.748, 12.51], [9.176, 7.733, 5.764], [5.084, 4.227, 6.706], [10.095, 8.07, 7.061], [2.203, 3.553, 6.298], [0.196, 9.522, 7.417], [6.27, 3.27, 6.138], [4.989, 9.603, 8.131], [3.906, 0.568, 13.504], [9.394, 0.018, 7.331], [8.774, 1.123, 9.9], [4.818, 3.624, 9.832], [2.123, 1.965, 5.993], [2.726, 6.2, 13.035], [9.344, 9.991, 11.761], [5.899, 2.468, 10.357], [6.756, 10.362, 6.415], [8.835, 9.25, 5.147], [3.401, 7.509, 12.281], [4.508, 9.846, 12.489], [10.26, 2.956, 8.788], [2.582, 0.539, 6.58], [6.294, 7.138, 6.638], [2.942, 9.401, 10.375], [7.734, 7.048, 5.957], [3.996, 7.162, 16.802], [8.224, 3.705, 10.282], [8.807, 3.596, 13.211], [7.221, 3.692, 12.648], [1.326, 5.975, 12.28], [1.715, 1.146, 10.477], [10.331, 5.324, 7.569], [3.35, 3.24, 10.326], [0.679, 5.048, 10.036], [8.796, 2.575, 9.278], [2.711, 10.322, 14.319], [3.7, 4.014, 5.89], [5.99, 8.733, 9.139], [7.033, 4.303, 16.466], [2.2, 6.83, 20.801], [5.697, 0.147, 22.329], [0.449, 0.461, 20.503], [5.696, 2.954, 22.267], [2.207, 4.344, 18.36], [9.2, 1.58, 20.796], [5.514, 0.577, 16.558], [0.415, 1.861, 16.714], [2.197, 0.148, 22.324], [3.919, 3.175, 18.202], [3.807, 1.806, 16.7], [5.701, 8.208, 22.275], [5.701, 6.832, 20.806], [2.163, 9.665, 18.5], [3.728, 9.766, 16.611], [3.95, 9.496, 21.901], [2.226, 7.04, 18.683], [0.451, 9.498, 21.899], [7.303, 0.594, 12.1], [3.949, 0.462, 20.509], [9.2, 5.395, 22.326], [5.695, 5.394, 22.329], [7.454, 8.24, 20.324], [2.125, 0.591, 17.021], [0.449, 5.714, 20.507], [9.239, 0.522, 16.964], [5.74, 7.125, 18.681], [2.198, 5.394, 22.322], [3.949, 5.715, 20.506], [2.196, 2.955, 22.262], [7.449, 5.715, 20.514], [9.279, 9.757, 18.552], [3.943, 2.984, 20.312], [0.447, 4.244, 21.891], [5.825, 9.593, 18.06], [0.449, 8.235, 20.321], [3.941, 4.567, 16.43], [10.862, 3.312, 18.139], [3.946, 4.244, 21.893], [5.698, 1.58, 20.8], [9.145, 1.866, 18.604], [2.306, 6.603, 14.569], [7.451, 9.498, 21.905], [5.596, 4.353, 18.489], [2.198, 1.579, 20.793], [7.604, 8.335, 18.204], [2.203, 8.206, 22.27], [9.198, 2.956, 22.265], [0.444, 2.986, 20.308], [2.223, 5.825, 16.96], [5.691, 5.816, 17.055], [0.433, 8.494, 18.265], [0.463, 9.854, 16.475], [7.448, 2.989, 20.314], [7.45, 0.465, 20.515], [9.201, 8.207, 22.278], [8.912, 4.085, 14.705], [7.397, 1.473, 16.657], [7.448, 4.245, 21.898], [7.317, 3.049, 18.118], [4.01, 8.557, 18.291], [9.305, 7.162, 18.625], [9.204, 0.148, 22.326], [8.942, 5.326, 16.26], [2.158, 1.838, 18.652], [5.596, 6.151, 14.894], [9.471, 6.944, 14.992], [9.02, 4.289, 18.059], [3.958, 8.238, 20.319], [1.042, 7.468, 16.597], [9.201, 6.834, 20.806], [4.125, 8.385, 14.89], [5.039, 1.127, 14.503], [7.446, 6.85, 16.714], [5.051, 4.189, 14.429], [0.463, 4.829, 16.611], [7.664, 8.337, 14.676], [5.934, 9.359, 15.377], [3.659, 4.908, 13.016], [5.615, 1.8, 18.549], [0.594, 8.262, 14.739]]}, "run_times": ["melt and quench of 2 cells with the learned potential PET-MAD, 64 runs (154 atoms): 1,754 to 5,091 s each on 4 vCPUs (AMD EPYC, Intel Xeon).", "r²SCAN relaxation, 128 runs (154 atoms): 95 to 1,143 s each on 16 vCPUs (AMD EPYC, Intel Xeon).", "HSE06 single point, 4 runs (154 atoms): 344 to 1,081 s each on 16 vCPUs (AMD EPYC, Intel Xeon)."]}